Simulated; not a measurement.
{"formula": "BaNb2V2O11", "space_group": "R-3m", "property": "surface energy and band edges", "of": {"face": "(0 1 -1 2)", "termination": "half a plane of O, with O at 0.85 Å beneath it as cut"}, "method": {"name": "r²SCAN on a slab, with HSE06 for the band edges that are marked so", "program": "dft", "known_error": "In our tests on ten faces, ionisation energies were on average 0.4 eV off in HSE06 and 0.8 in r²SCAN, and up to 1.1 and 1.7 too low (MgO), and seven faces' affinities 0.3 and 0.4 eV off on average, and up to 0.9 and 1.2; the surface energy is untested."}, "notes": ["The band edges are the crystal's own, and leave out the face's states in the gap.", "The cut leaves half of one plane on each side, and a face that ends in a whole plane can have very different values.", "The cut breaks 7.2 Ba–O (2.82 to 3.21 Å) and 7.2 Nb–O (1.90 to 2.05 Å) bonds per nm², for the two new faces together.", "The slab is bare and stoichiometric. A learned potential (PET-OMat) chose its cut and starting positions, from which r²SCAN relaxed it, with its middle held. A reconstruction may have been missed.", "The remaining notes are on the crystal's structure and ground state.", "In our tests on thirteen oxides of pentavalent V, the gap in r²SCAN was from 13% narrower than the measured one to 30% wider, and more often wider."], "caution": "Some of these results are doubtful; see the notes after them.", "values": {"surface_energy_J_per_m2": 0.91, "ionisation_energy_eV": 9.09, "electron_affinity_eV": 6.47, "ionisation_energy_hse06_eV": 9.86, "electron_affinity_hse06_eV": 6.28, "gap_at_face_eV": 1.81, "filled_surface_states_above_valence_top_eV": 0.81, "tensile_surface_stress_averaged_over_directions_N_per_m": -1.3, "outer_atoms_move_out_from_slab_middle_A": {"O": {"least": -0.35, "greatest": 0.27}}}, "structure": {"cell": {"a": 5.556, "c": 28.258}, "sites": [["Ba", "3a", 0, 0, 0], ["Nb", "6c", 0, 0, 0.1306], ["V", "6c", 0, 0, 0.3982], ["O", "6c", 0, 0, 0.3402], ["O", "9d", 0.5, 0, 0.5], ["O", "18h", 0.1616, 0.8384, 0.0831]], "relaxed_in": "r²SCAN", "starting_structure": "a calculated one from the Materials Project", "slab": {"atoms": 80, "thickness_A": 22.8, "surface_cell": {"a": 5.56, "b": 9.95, "gamma": 90.0}}}, "ground_state": {"method": "r²SCAN", "program": "dft", "energy_above_hull_meV_per_atom": 0, "magnetic_order": "none"}, "notes_on_the_results": {"notes": ["Relaxing moves O atoms by up to 1.7 Å, so the values are of a face that has rearranged, and may no longer end as it was cut."]}, "run_times": {"this_property": ["The learned potential PET-OMat, first guess at the structure, which DFT may not use (16 atoms): 7 s on 4 vCPUs (Intel Xeon).", "The learned potential PET-OMat, screening and relaxations of candidate slabs, 4 runs (at most 128 atoms): from 3.2 min (1 face) to 17 min (13 faces) on 16 vCPUs, summing to 37 min.", "r²SCAN relaxation in a fixed cell, 4 runs (6 k-points, cell with vacuum): from 30 s (64 atoms, 10 steps) to 2.1 min (80 atoms, 14 steps) on 16 vCPUs (AMD EPYC), summing to 4.7 min.", "r²SCAN single point, 4 runs: from 18 s (16 atoms, 64 k-points) to 68 s (64 atoms, 12 k-points, cell with vacuum) on 4 vCPUs, summing to 2.2 min.", "r²SCAN single point, 8 runs: from 18 s (48 atoms, 6 k-points, cell with vacuum) to 7.1 min (96 atoms, 40 k-points, cell with vacuum) on 16 vCPUs, summing to 13 min.", "r²SCAN single point with band energies, 2 runs (12 k-points, bands at 18 k-points, cell with vacuum): 96 s (96 atoms) and 1.7 min (80 atoms) on 16 vCPUs (AMD EPYC).", "r²SCAN single point with band energies (16 atoms, 32 k-points, bands at 1 k-point): 6 s on 4 vCPUs (AMD EPYC).", "HSE06 single point (16 atoms, 32 k-points): 32 s on 16 vCPUs (Intel Xeon).", "HSE06 single point (64 atoms, 6 k-points, cell with vacuum): 25 min on 16 vCPUs (AMD EPYC).", "HSE06 single point (48 atoms, 6 k-points, cell with vacuum): 61 s on 16 vCPUs (AMD EPYC).", "r²SCAN single point, 3 runs: from 73 s (16 atoms, 810 k-points) to 7.4 min (128 atoms, 30 k-points, cell with vacuum) on 16 vCPUs (AMD EPYC), summing to 12 min.", "r²SCAN single point (16 atoms, 80 k-points): 19 s on 4 vCPUs (AMD EPYC).", "Together these used 26 vCPU-hours.", "These runs were for 4 cuts of its faces together."]}}